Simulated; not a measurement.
{"formula": "Sr2MgTeO6", "space_group": "C2/m", "property": "infrared spectrum", "method": {"name": "r²SCAN, from the harmonic vibrations at Γ and the Born charges", "program": "dft", "known_error": "In our tests of r²SCAN on 200 measured infrared and Raman lines of 41 crystals, half of the frequencies were within 1.6% and nine in ten within 7%, soft ones worst, but no intensity was compared with a measurement."}, "notes": ["By symmetry, the optical modes are 7Ag + 5Bg, seen in Raman spectra alone; and 6Au + 9Bu, seen in infrared spectra alone.", "The lines are at their harmonic, transverse frequencies. Stability away from Γ wasn't calculated. Intensities are areas, averaged over directions and for a mole of the formula as it's written. A relative one has the largest as 100, and is null where symmetry forbids the line. Brackets give the direction of the field that is absorbed. Only the main shares of the kinetic energy are given. A line with no motion named may still stretch bonds.", "The values leave out spin–orbit coupling.", "The remaining notes are on the crystal's structure and ground state.", "The gap in r²SCAN is typically 20 to 30% too narrow, by our tests."], "caution": "Some of these results are doubtful; see the notes after them.", "structure": {"cell": {"a": 9.694, "b": 5.596, "c": 5.63, "beta": 125.43}, "sites": [["Sr", "4i", 0.2499, 0, 0.7481], ["Mg", "2a", 0, 0, 0], ["Te", "2d", 0, 0.5, 0.5], ["O", "4i", 0.2594, 0, 0.2133], ["O", "8j", 0.024, 0.2584, 0.2842]], "relaxed_in": "r²SCAN", "starting_structure": "a calculated one from the Materials Project"}, "values": {"infrared_active_lines": 15, "strongest_line_cm-1": 318, "its_intensity_km_per_mol": 802, "total_intensity_km_per_mol": 6303, "highest_polar_longitudinal_frequency_cm-1": 774, "lines": [{"frequency_cm-1": 41, "symmetry": "Bg", "relative_intensity": null, "raman_active": true, "kinetic_energy": "O 100%"}, {"frequency_cm-1": 50, "symmetry": "Bg", "relative_intensity": null, "raman_active": true, "kinetic_energy": "O 98%"}, {"frequency_cm-1": 133, "symmetry": "Ag", "relative_intensity": null, "raman_active": true, "kinetic_energy": "Sr 50%, O 50%"}, {"frequency_cm-1": 135, "symmetry": "Bg", "relative_intensity": null, "raman_active": true, "kinetic_energy": "Sr 97%"}, {"frequency_cm-1": 138, "symmetry": "Ag", "relative_intensity": null, "raman_active": true, "kinetic_energy": "Sr 100%"}, {"frequency_cm-1": 138, "symmetry": "Au (∥ b)", "relative_intensity": 47, "raman_active": false, "kinetic_energy": "Sr 57%, O 23%, Te 19%"}, {"frequency_cm-1": 145, "symmetry": "Bu (⊥ b)", "relative_intensity": 42, "raman_active": false, "kinetic_energy": "Sr 58%, O 21%, Te 20%"}, {"frequency_cm-1": 161, "symmetry": "Bu (⊥ b)", "relative_intensity": 38, "raman_active": false, "kinetic_energy": "Sr 58%, Te 22%, O 18%"}, {"frequency_cm-1": 164, "symmetry": "Ag", "relative_intensity": null, "raman_active": true, "kinetic_energy": "O 50%, Sr 50%"}, {"frequency_cm-1": 265, "symmetry": "Au (∥ b)", "relative_intensity": 0, "raman_active": false, "kinetic_energy": "O 99%"}, {"frequency_cm-1": 279, "symmetry": "Au (∥ b)", "relative_intensity": 1, "raman_active": false, "kinetic_energy": "O 99%"}, {"frequency_cm-1": 302, "symmetry": "Bu (⊥ b)", "relative_intensity": 20, "raman_active": false, "kinetic_energy": "O 85%"}, {"frequency_cm-1": 318, "symmetry": "Au (∥ b)", "relative_intensity": 100, "raman_active": false, "kinetic_energy": "Mg 63%, O 33%"}, {"frequency_cm-1": 321, "symmetry": "Bu (⊥ b)", "relative_intensity": 98, "raman_active": false, "kinetic_energy": "Mg 64%, O 32%"}, {"frequency_cm-1": 324, "symmetry": "Bu (⊥ b)", "relative_intensity": 81, "raman_active": false, "kinetic_energy": "Mg 60%, O 39%"}, {"frequency_cm-1": 386, "symmetry": "Au (∥ b)", "relative_intensity": 22, "raman_active": false, "kinetic_energy": "Te 38%, O 33%, Mg 29%"}, {"frequency_cm-1": 390, "symmetry": "Bu (⊥ b)", "relative_intensity": 29, "raman_active": false, "kinetic_energy": "Te 38%, O 35%, Mg 27%"}, {"frequency_cm-1": 396, "symmetry": "Bu (⊥ b)", "relative_intensity": 43, "raman_active": false, "kinetic_energy": "O 42%, Te 36%, Mg 22%"}, {"frequency_cm-1": 417, "symmetry": "Bg", "relative_intensity": null, "raman_active": true, "kinetic_energy": "O 99%"}, {"frequency_cm-1": 424, "symmetry": "Ag", "relative_intensity": null, "raman_active": true, "kinetic_energy": "O 100%"}, {"frequency_cm-1": 435, "symmetry": "Ag", "relative_intensity": null, "raman_active": true, "kinetic_energy": "O 100%"}, {"frequency_cm-1": 598, "symmetry": "Bg", "relative_intensity": null, "raman_active": true, "kinetic_energy": "O 100%", "motion": "stretches Te–O"}, {"frequency_cm-1": 600, "symmetry": "Ag", "relative_intensity": null, "raman_active": true, "kinetic_energy": "O 100%", "motion": "stretches Te–O"}, {"frequency_cm-1": 682, "symmetry": "Au (∥ b)", "relative_intensity": 90, "raman_active": false, "kinetic_energy": "O 91%", "motion": "stretches Te–O"}, {"frequency_cm-1": 686, "symmetry": "Bu (⊥ b)", "relative_intensity": 88, "raman_active": false, "kinetic_energy": "O 91%", "motion": "stretches Te–O"}, {"frequency_cm-1": 691, "symmetry": "Bu (⊥ b)", "relative_intensity": 85, "raman_active": false, "kinetic_energy": "O 91%", "motion": "stretches Te–O"}, {"frequency_cm-1": 773, "symmetry": "Ag", "relative_intensity": null, "raman_active": true, "kinetic_energy": "O 100%", "motion": "stretches Te–O"}]}, "ground_state": {"method": "r²SCAN", "program": "dft", "energy_above_hull_meV_per_atom": 0, "magnetic_order": "none"}, "notes_on_the_results": {"notes": ["The second strongest line, at 321 cm⁻¹, is 98% as strong as the strongest, so a small error could make them change places.", "The Born charges, as means over directions and each element's atoms, are 2.52 for Sr, 2.47 for Mg, 4.59 for Te and −2.02 for O."]}, "run_times": {"this_property": ["r²SCAN DFPT Γ-point phonons, permittivity and Born charges with their ground state (10 atoms, 4×4×4 k-mesh, 4×4×4 k-mesh for the density and further k-points of its own for the field's response): 88 s on 4 vCPUs (Intel Xeon Platinum 8488C)."]}}